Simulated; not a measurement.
{"formula": "Mg3Ni6Si2", "space_group": "Im-3m", "property": "relaxed structure and formation energy", "method": {"name": "r²SCAN", "program": "dft", "known_error": "On alloys and other crystals with few anions or none in our tests, it missed measured formation enthalpies by 0.05 eV per atom and volumes by 1.5% on average. Its competing phases and elements may have used any of our builds. Put on one zero, their energies agreed within 0.13 meV per atom in nine of ten, but about one magnetic run in fifty ended in another state."}, "notes": ["A learned potential took the relaxation's first steps, and DFT finished it. No distortion of lower symmetry was looked for, except any that an order of spins or orbitals brings, so the crystal may be unstable against one.", "The hull is built from a list of measured and predicted phases of these elements, in the same method. Most of those were relaxed by a learned potential and then loosely by DFT, which in a few left the potential's cell as it was.", "In our tests the cohesive energies of 22 transition metals missed by 0.4 eV per atom on average, and a compound carries its elements' errors in proportion.", "The states at the Fermi level are averaged over about 0.1 eV.", "The formation energy is relative to hcp Mg, ferromagnetic fcc Ni and diamond Si.", "Our list of phases has no other structure of this formula, so none was compared."], "structure": {"cell": {"a": 8.37}, "sites": [["Mg", "12e", 0.2936, 0, 0], ["Ni", "24h", 0, 0.3261, 0.3261], ["Si", "8c", 0.25, 0.25, 0.25]], "relaxed_in": "r²SCAN", "before_relaxation": {"source": "a calculated one from the Alexandria database", "space_group": "Im-3m", "cell": {"a": 8.453}, "sites": [["Mg", "12e", 0.2922, 0, 0], ["Ni", "24h", 0, 0.3263, 0.3263], ["Si", "8c", 0.25, 0.25, 0.25]]}}, "values": {"formation_energy_eV_per_atom": -0.389, "energy_above_hull_meV_per_atom": 63, "cohesive_energy_eV_per_atom": 4.24, "band_gap_eV": 0.0, "states_at_fermi_level_per_eV_per_atom": 0.46, "unenhanced_sommerfeld_coefficient_mJ_per_K2_per_mol_of_atoms": 1.08, "density_g_per_cm3": 5.45, "volume_Å3_per_atom": 13.33, "magnetic_order": "none", "dimensions_of_bonding": 3, "is_polar": false, "nearest_neighbours_Å": {"Ni–Si": 2.28, "Mg–Ni": 2.69}, "neighbours": {"Mg": "8 Ni (4 at 2.69 and 4 at 2.74 Å), 4 Si at 2.98 Å and 5 Mg (1 at 3.46 and 4 at 3.48 Å)", "Ni": "2 Si at 2.28 Å, 6 Ni (4 at 2.42 and 2 at 2.91 Å) and 4 Mg (2 at 2.69 and 2 at 2.74 Å)", "Si": "6 Ni at 2.28 Å and 6 Mg at 2.98 Å [distorted icosahedron]"}, "lowest_mixture_of_other_formulas": [{"formula": "Mg6Ni16Si7", "space_group": "Fm-3m", "share_of_atoms": 0.479, "formation_energy_eV_per_atom": -0.534, "structure_is_from": "the Materials Project"}, {"formula": "Mg2Ni3Si", "space_group": "R-3m", "share_of_atoms": 0.397, "formation_energy_eV_per_atom": -0.444, "structure_is_from": "the Materials Project"}, {"formula": "MgNi2", "space_group": "P6_3/mmc", "share_of_atoms": 0.124, "formation_energy_eV_per_atom": -0.167, "structure_is_from": "the Materials Project"}], "energy_above_that_mixture_meV_per_atom": 63}, "notes_on_the_results": {"notes": ["No lower state came from starting with parallel or opposed spins."]}, "run_times": {"relaxation_and_ground_state": ["The learned potential PET-OMat, first guess at the structure, which DFT may not use (22 atoms): 10 s on 4 vCPUs (AMD EPYC).", "r²SCAN single point, 7 runs (22 atoms): from 16 s (5×5×5 k-mesh, light settings) to 43 s (32 k-points, spin-polarised) on 4 vCPUs (Intel Xeon), summing to 3.3 min.", "r²SCAN single point, 6 runs (spin-polarised, light settings): from 12 s (22 atoms, 5×5×5 k-mesh) to 35 s (44 atoms, 54 k-points) on 16 vCPUs (Intel Xeon), summing to 2.2 min.", "r²SCAN relaxation (22 atoms, 5×5×5 k-mesh, 5 steps): 14 s on 16 vCPUs (Intel Xeon).", "r²SCAN single point with band energies (22 atoms, 6×6×6 k-mesh, bands at 47 k-points): 18 s on 16 vCPUs (Intel Xeon).", "Together these used 57 vCPU-minutes."]}}